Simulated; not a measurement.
{"formula": "SrAg10In2", "space_group": "Fmmm", "property": "optical response and colour of a metal", "method": {"name": "r²SCAN", "program": "dft", "known_error": "In our tests on 21 metals, its reflectance near 633 nm missed the measured one by 4 percentage points in the median, but by 19 to 28 in copper, TiN and AuAl₂, and in an earlier test by 38 in VN."}, "notes": ["The spectrum is that of independent particles, without local fields or spin–orbit coupling. The free electrons' damping isn't calculated, but taken as 0.1 eV. The transitions between bands are smeared by 0.1 eV, and their lifetimes, which would smooth peaks and dips, are left out.", "A reflectance is a flat surface's at normal incidence, and the colour is that of its mirror reflection in daylight. They and ε are means over polarisations. The film is free-standing and has that mean ε, and the sunlight is AM1.5G. The sphere is far smaller than the wavelength, and a value for a range is a mean over photon energy.", "r²SCAN puts the filled d bands of Ag too high, so any transitions from them begin too low, in a true metal by some tenths of an eV.", "The lowest plasmon is taken as the first energy at which ε₁ rises through zero with an ε₂ under 2, or under 5 if that zero is sharp."], "values": {"unscreened_plasma_energy_of_free_electrons_eV": 5.36, "least_unscreened_plasma_energy_over_polarisations_eV": 4.92, "polarisation_of_plasmon_and_onset": "along b", "lowest_plasmon_eV": null, "interband_onset_eV": null, "reflectance_percent": {"450 nm": 76, "550 nm": 81, "633 nm": 82, "650 nm": 82}, "permittivity_at_633_nm": {"ε1": -19, "ε2": 10}, "interband_ε2": {"0.5 eV": 118, "0.75 eV": 83, "1 eV": 52, "1.25 eV": 29, "1.5 eV": 20, "2 eV": 9.4, "3 eV": 3.4, "5 eV": 3.8}, "plasmonic_quality_−ε1/ε2_at_633_nm": 1.9, "colour_CIELAB": {"L*": 92, "a*": -1, "b*": 3, "C*": 3}, "sunlight_absorbed_by_an_opaque_piece_percent": 19, "daylight_through_a_10_nm_film_percent": 35, "width_of_hyperbolic_range_eV": 0.0, "absorption_of_a_small_sphere_in_water_um2_per_um3": {"400 to 700 nm": 22, "700 to 1350 nm": 2.3}, "mean_interband_ε2_from_800_to_2500_nm": 56}, "structure": {"cell": {"a": 5.616, "b": 13.329, "c": 14.004}, "sites": [["Sr", "4a", 0, 0, 0], ["Ag", "8e", 0.25, 0.25, 0], ["Ag", "16m", 0, 0.1105, 0.3923], ["Ag", "16m", 0, 0.1817, 0.1723], ["In", "8d", 0.25, 0, 0.25]], "relaxed_in": "r²SCAN", "starting_structure": "a calculated one from the Alexandria database"}, "ground_state": {"method": "r²SCAN", "program": "dft", "energy_above_hull_meV_per_atom": 62, "magnetic_order": "none"}, "notes_on_the_results": {"notes": ["The free electrons' plasma energy is 5.36 eV (5.5 along a, 5.6 along b and 4.9 along c). The plasmon is given for light polarised along b, where the crystal conducts best. That polarisation's ε₁ first rises through zero at 7.18 eV, but with an ε₂ of 2.1 that is too damped to count as a plasmon. With such a loss a zero counts only if its width is under a fifth of its energy, and this one's width is more than that energy. That polarisation has no plasmon up to 22 eV. By axis, the lowest plasmons are: 7.32 eV along a, none under 8 eV (a zero at 7.18 eV is too damped) along b and 7.21 eV along c.", "Up to 8 eV, the mean ε₂ of the transitions between bands has a local peak of 4.1 at 4.3 eV. For light polarised along b, the ε₂ of the transitions between bands is already over 1 at 0.3 eV, the lowest energy that is looked at, so no onset is given.", "At 633 nm, depending on the polarisation, it reflects 85% along a, 84% along b and 76% along c, a contrast of 9 points.", "Between 0.5 and 5 eV, a small sphere of it in water absorbs with its most prominent peak at 3.48 eV, where its cross-section for each volume is 136 μm² per μm³ and ε is −3.4 + 2.3i for the polarisation that absorbs most. The sphere's plasmon needs ε₁ near −3.5 and a small ε₂.", "From 7.19 eV to 7.32 eV, ε₁ is negative for one polarisation and positive for another. But to count as hyperbolic it has to be larger in size than ε₂ in both, and no such range is 0.05 eV wide. Within that stretch it comes nearest at 7.28 eV, where ε is −0.04 + 1.5i along a, 0.04 + 2.1i along b and 0.03 + 1.8i along c."]}, "run_times": {"this_property": ["r²SCAN single point with independent-particle optics (13 atoms, 256 k-points, 128-point k-mesh for the optics, 196 bands, k·p interpolation between the k-points): 5.5 min on 4 vCPUs (Intel Xeon)."]}}